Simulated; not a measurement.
{"formula": "MgCdTe2", "space_group": "Pmc2_1", "property": "point defect", "of": {"defect": "Mg on Cd's site"}, "method": {"name": "r²SCAN+rVV10 supercell at one k-point, searched from several starting structures in PBEsol, corrected for its size, and set against HSE06's band edges", "program": "VASP 6.6.1, with our DFT code for the band edges and the permittivity, and pydefect 0.10.1 for the correction", "known_error": "This sort of defect wasn't checked systematically, but donors' levels deeper than 0.1 eV were 0.4 eV from measured ones on average, and anion vacancies' 0.6 eV; formation energies were 0.5 eV off for Schottky and Frenkel pairs, nearly all in halides, and a like calculation of neutral oxygen vacancies was 0.8 eV off."}, "notes": ["Charges from +2 to −2 were calculated, in a supercell of 48 atoms whose images lie 10.9 Å apart. There, at one mean-value k-point, away from Γ, VASP relaxed 15 defect structures with PBEsol, and then, with r²SCAN+rVV10, the best at each charge that the defect held. A relaxation stops, often at its first step in the second functional, once it is predicted to gain under 4 meV more in the first or 8 meV in the second, and that gain is counted. One that runs out of steps may have up to 50 meV left. The size correction (after Kumagai and Oba) uses a static permittivity of 8.3 to 8.8 by axis.", "The remaining notes are on the crystal's structure and ground state.", "The gap in r²SCAN+rVV10 is typically 20 to 30% too narrow, by our tests.", "With spin–orbit coupling a gap in r²SCAN+rVV10 is usually too narrow, so it needn't be nearer the real one than the gap without."], "caution": "Some of these results are doubtful; see the notes after them.", "values": {"host_band_gap_eV": 2.42, "stable_charges": [0], "transition_levels": [], "formation_energy_with_fermi_level_at_valence_band_top_eV": {"0": -0.02}, "formation_energy_with_fermi_level_in_mid_gap_eV": -0.02, "growth_for_these_energies": {"favours_the_defect": "most", "chemical_potentials_from_elements_at_0_K_eV": {"Mg": -1.02, "Cd": 0.0}, "in_equilibrium_with": ["solid MgTe from the Materials Project"]}}, "structure": {"cell": {"a": 4.588, "b": 7.908, "c": 7.498}, "sites": [["Mg", "2a", 0, 0.1665, 0], ["Cd", "2b", 0.5, 0.3332, 0.4986], ["Te", "2a", 0, 0.1639, 0.6283], ["Te", "2b", 0.5, 0.3293, 0.1211]], "relaxed_in": "r²SCAN+rVV10", "starting_structure": "a calculated one from the Alexandria database"}, "ground_state": {"method": "r²SCAN+rVV10", "program": "our DFT code", "energy_above_hull_meV_per_atom": 4, "magnetic_order": "none"}, "notes_on_the_results": {"notes": ["Aligned by the mean electrostatic potential, HSE06's valence-band top lies 0.25 eV below r²SCAN+rVV10's, and its conduction-band bottom 0.11 eV above r²SCAN+rVV10's, whose gap is 2.06 eV with the supercell's settings. These values leave out spin–orbit coupling, which narrows the ground state's gap by 0.25 eV. Unless it is said below, a deep level stays put while those edges move, so its depth changes by that edge's shift.", "The defect is neutral at every Fermi level, with no level in the gap.", "At a charge of 0, it has 4 Te at 2.81 Å, where Cd had 4 Te at 2.83 Å.", "These energies put the crystal 4 meV per atom above its competing phases of other formulas, which is within the functional's error, so it is taken as level with them, which narrows the chemical potentials' range or fixes them.", "With the Fermi level at the valence-band top, the formation energy is 1.09 eV at a charge of +2. By these runs that charge is never stable, and in a larger cell the defect may not keep it.", "When neutral it costs about nothing, so it mixes freely with the host.", "An electron that might trap itself beside it wasn't sought. Places off the site weren't searched at a charge of 0, and so small an ion may lie lower at one. Only the nearest neighbours are listed, so longer bonds may be left out. HSE06 often makes so wide a gap too narrow, by a few tenths of an eV or, in the widest, by over 2 eV, so levels may lie further from one edge or both than is given, and one just inside the true gap may be missed. The edges' error also passes into the formation energies of charged states, and of those with a shallow or localised carrier.", "Another form of this crystal is 1 meV per atom lower, so this one may be unstable to a distortion that this supercell can't hold."]}, "run_times": {"this_property": ["Our DFT code, r²SCAN single point, 2 runs (8 atoms): 8 s (45 k-points) and 16 s (144 k-points) on 4 vCPUs (AMD EPYC).", "Our DFT code, r²SCAN single point with band energies, 3 runs (8 atoms): from 9 s (45 k-points, bands at 4 k-points) to 16 s (45 k-points, bands at 48 k-points) on 4 vCPUs (AMD EPYC), summing to 37 s.", "Our DFT code, HSE06 single point with band energies (8 atoms, 45 k-points, bands at 2 k-points): 67 s on 16 vCPUs (AMD EPYC).", "Our DFT code, r²SCAN DFPT Γ-point phonons, permittivity and Born charges with their ground state (8 atoms, 54 k-points, 128-point k-mesh for the density and further k-points of its own for the field's response): 78 s on 16 vCPUs (AMD EPYC).", "pydefect, finite-size charge corrections, 16 runs: 2 to 3 s each on 4 vCPUs, summing to 35 s.", "Its runs, timed or not, include those on the perfect crystal, and any on an element, but not those behind its hull of competing phases."]}}